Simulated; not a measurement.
{"formula": "YNi6As4", "space_group": "P-6m2", "property": "relaxed structure and formation energy", "method": {"name": "r²SCAN", "program": "dft", "known_error": "On compounds other than oxides and halides in our tests, it missed measured formation enthalpies by 0.06 eV per atom and volumes by 1.6% on average. Its competing phases and elements may have used any of our builds. Put on one zero, their energies agreed within 0.13 meV per atom in nine of ten, but about one magnetic run in fifty ended in another state."}, "notes": ["A learned potential took the relaxation's first steps, and DFT finished it. No distortion of lower symmetry was looked for, except any that an order of spins or orbitals brings, so the crystal may be unstable against one.", "The hull is built from a list of measured and predicted phases of these elements, in the same method. Most of those were relaxed by a learned potential and then loosely by DFT, which in a few left the potential's cell as it was.", "In our tests the cohesive energies of 22 transition metals missed by 0.4 eV per atom on average, and a compound carries its elements' errors in proportion.", "The states at the Fermi level are averaged over about 0.1 eV.", "A label such as Ni1 counts that element's sites, in the structure's order.", "The formation energy is relative to hcp Y (ferromagnetic in r²SCAN, unlike the real metal; the moments lower that metal by about 40 meV per Y atom), ferromagnetic fcc Ni and black As (not its usual form).", "Our list of phases has no other structure of this formula, so none was compared."], "values": {"formation_energy_eV_per_atom": -0.487, "energy_above_hull_meV_per_atom": 69, "cohesive_energy_eV_per_atom": 4.44, "band_gap_eV": 0.0, "states_at_fermi_level_per_eV_per_atom": 0.45, "unenhanced_sommerfeld_coefficient_mJ_per_K2_per_mol_of_atoms": 1.06, "density_g_per_cm3": 8.16, "volume_Å3_per_atom": 13.7, "magnetic_order": "none", "dimensions_of_bonding": 3, "is_polar": false, "nearest_neighbours_Å": {"Ni–As": 2.32, "Y–As": 2.9}, "neighbours": {"Y": "6 As at 2.90 Å and 6 Ni at 3.05 Å [YAs₆ trigonal prism]", "Ni1": "5 As (1 at 2.43 and 4 at 2.48 Å) and 6 Ni (2 at 2.62 and 4 at 2.83 Å)", "Ni2": "4 As (2 at 2.32 and 2 at 2.41 Å), 6 Ni (2 at 2.65 and 4 at 2.83 Å) and 2 Y at 3.05 Å [NiAs₄ tetrahedron, angles 101 to 112°]", "As1": "9 Ni (6 at 2.41 and 3 at 2.43 Å)", "As2": "6 Ni (2 at 2.32 and 4 at 2.48 Å) and 2 Y at 2.90 Å"}, "shortest_distances_of_other_pairs_Å": {"Y–Y": 3.74}, "lowest_mixture_of_other_formulas": [{"formula": "Y6Ni20As13", "space_group": "P-6", "share_of_atoms": 0.487, "formation_energy_eV_per_atom": -0.731, "structure_is_by_analogy": true}, {"formula": "Ni11As8", "space_group": "P4_12_12", "share_of_atoms": 0.345, "formation_energy_eV_per_atom": -0.309, "structure_is_from": "the Materials Project"}, {"formula": "Y2Ni12As7", "space_group": "P-6", "share_of_atoms": 0.167, "formation_energy_eV_per_atom": -0.554, "structure_is_from": "the Materials Project"}], "energy_above_that_mixture_meV_per_atom": 69}, "structure": {"cell": {"a": 6.824, "c": 3.736}, "sites": [["Y", "1a", 0, 0, 0], ["Ni", "3j", 0.5388, 0.4612, 0], ["Ni", "3k", 0.204, 0.796, 0.5], ["As", "1c", "1/3", "2/3", 0], ["As", "3k", 0.8125, 0.1875, 0.5]], "relaxed_in": "r²SCAN", "before_relaxation": {"source": "a calculated one from the Alexandria database", "space_group": "P-6m2", "cell": {"a": 6.878, "c": 3.775}, "sites": [["Y", "1a", 0, 0, 0], ["Ni", "3j", 0.5378, 0.4622, 0], ["Ni", "3k", 0.2038, 0.7962, 0.5], ["As", "1c", "1/3", "2/3", 0], ["As", "3k", 0.8121, 0.1879, 0.5]]}}, "notes_on_the_results": {"notes": ["Through its 6 As, Y shares faces with 2 Y, edges with 12 Ni, and corners with 12 Ni. Through its 5 As, Ni1 shares edges with 2 Y and 8 Ni, and corners with 4 Y and 12 Ni (Ni–As–Ni 120 to 134°). Through its 4 As, Ni2 shares edges with 2 Y and 6 Ni, and corners with 14 Ni (Ni–As–Ni 101 to 143°).", "No lower state came from starting with parallel spins."]}, "run_times": {"relaxation_and_ground_state": ["The learned potential PET-OMat, first guess at the structure, which DFT may not use (11 atoms): 11 s on 4 vCPUs (AMD EPYC).", "r²SCAN single point, 5 runs (11 atoms): from 12 s (250 k-points, light settings) to 33 s (832 k-points) on 4 vCPUs (Intel Xeon), summing to 1.9 min.", "r²SCAN relaxation (11 atoms, 360 k-points, 5 steps): 10 s on 16 vCPUs (Intel Xeon).", "r²SCAN single point with band energies (11 atoms, 396 k-points, bands at 148 k-points): 12 s on 16 vCPUs (AMD EPYC).", "Together these used 14 vCPU-minutes."]}}